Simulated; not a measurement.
{"formula": "FeSnF4", "space_group": "P-1", "property": "band gap", "method": {"name": "HSE06, without phonons or spin–orbit coupling, but for the values that name the coupling", "program": "dft", "known_error": "In our tests on 44 magnetic insulators of 3d metals, HSE06 missed the measured gap, mostly an edge of absorption, by 0.7 eV on average, and was usually too wide."}, "notes": ["Whether the gap is direct is judged in the zone of the magnetic cell, which is twice as large as the crystal's primitive cell and folds its bands.", "Excitations within a partly filled d shell can absorb light far below this gap.", "That is with the moments along c, and is only an estimate, since a magnet's band edges may be other states in the two methods.", "The remaining notes are on the crystal's structure and ground state.", "r²SCAN+U can choose the wrong magnetic order, or give one to a crystal that really has none."], "structure": {"cell": {"a": 5.11, "b": 5.433, "c": 6.808, "alpha": 71.26, "beta": 69.96, "gamma": 89.39}, "sites": [["Fe", "1a", 0, 0, 0], ["Fe", "1e", 0.5, 0.5, 0], ["Sn", "2i", 0.2339, 0.7371, 0.5365], ["F", "2i", 0.017, 0.9805, 0.3141], ["F", "2i", 0.1756, 0.4656, 0.3169], ["F", "2i", 0.2311, 0.349, 0.873], ["F", "2i", 0.3699, 0.8368, 0.8727]], "relaxed_in": "r²SCAN+U (U = 2.5 eV on Fe)", "starting_structure": "a calculated one from the Alexandria database"}, "values": {"band_gap_eV": 3.02, "gap_type": "direct", "least_direct_gap_eV": 3.02, "band_gap_with_spin_orbit_eV": 3.0, "sizes_of_the_largest_moments_within_atomic_spheres_μB": {"Fe": 3.46}}, "ground_state": {"method": "r²SCAN+U", "program": "dft", "energy_above_hull_meV_per_atom": 17, "band_gap_eV": 2.5, "band_gap_with_spin_orbit_eV": 2.48, "magnetic_order": "antiferromagnetic"}, "notes_on_the_results": {"notes": ["The gap with spin–orbit coupling is HSE06's, less the 0.02 eV that the coupling takes from the gap in r²SCAN+U on this structure."]}, "run_times": {"this_property": ["HSE06 single point with band energies (24 atoms, 24 k-points, bands at 7 k-points, spin-polarised): 91 s on 16 vCPUs (AMD EPYC)."]}}